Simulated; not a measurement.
{"formula": "W2FeRh9", "space_group": "P4/mmm", "property": "altermagnetism and spin splitting", "method": {"name": "r²SCAN", "program": "dft", "known_error": "Its classing of a given order agreed with a second analysis for all 137 antiferromagnets in our tests, so it is as sure as the calculated order and structure."}, "notes": ["In the calculated order, spins are opposed in half of the Fe–Fe pairs at 3.82 Å and in all at 5.40 Å. The real crystal's pattern can be another.", "The values leave out spin–orbit coupling.", "The remaining notes are on the crystal's structure and ground state.", "r²SCAN puts the magnetic metals Cr, Fe and Co too low in energy beside many of their compounds, so one that has been made can seem unstable, most of all where that element is among its competing phases.", "r²SCAN can give a metal moments that are too large, or that the real one lacks, and can choose the wrong order."], "structure": {"cell": {"a": 3.82, "c": 11.448}, "sites": [["W", "2g", 0, 0, 0.3271], ["Fe", "1a", 0, 0, 0], ["Rh", "1c", 0.5, 0.5, 0], ["Rh", "2e", 0, 0.5, 0.5], ["Rh", "2h", 0.5, 0.5, 0.3347], ["Rh", "4i", 0, 0.5, 0.1692]], "relaxed_in": "r²SCAN", "starting_structure": "a calculated one from the Alexandria database"}, "values": {"is_altermagnet": false, "largest_spin_moment_within_a_sphere_μB": 3.51}, "ground_state": {"method": "r²SCAN", "program": "dft", "energy_above_hull_meV_per_atom": 7, "magnetic_order": "antiferromagnetic"}, "notes_on_the_results": {"notes": ["It isn't an altermagnet, since a translation takes one spin's atoms to the other's, which makes the two spins' bands the same at every k-point. None of the orders that were searched is one."]}}